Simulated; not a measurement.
{"formula": "Ca2RhGa3", "space_group": "R-3m", "property": "relaxed structure and formation energy", "method": {"name": "r²SCAN", "program": "dft", "known_error": "On alloys and other crystals with few anions or none in our tests, it missed measured formation enthalpies by 0.05 eV per atom and volumes by 1.5% on average. Its competing phases and elements may have used any of our builds. Put on one zero, their energies agreed within 0.13 meV per atom in nine of ten, but about one magnetic run in fifty ended in another state."}, "notes": ["A learned potential took the relaxation's first steps, and DFT finished it. No distortion of lower symmetry was looked for, except any that an order of spins or orbitals brings, so the crystal may be unstable against one.", "The hull is built from a list of measured and predicted phases of these elements, in the same method. Most of those were relaxed by a learned potential and then loosely by DFT, which in a few left the potential's cell as it was.", "In our tests the cohesive energies of 22 transition metals missed by 0.4 eV per atom on average, and a compound carries its elements' errors in proportion.", "The states at the Fermi level are averaged over about 0.1 eV.", "The formation energy is relative to fcc Ca, fcc Rh and α-Ga."], "structure": {"cell": {"a": 5.451, "c": 13.22}, "sites": [["Ca", "6c", 0, 0, 0.373], ["Rh", "3a", 0, 0, 0], ["Ga", "9d", 0.5, 0, 0.5]], "relaxed_in": "r²SCAN", "before_relaxation": {"source": "a calculated one from the Alexandria database", "space_group": "R-3m", "cell": {"a": 5.511, "c": 13.301}, "sites": [["Ca", "6c", 0, 0, 0.3728], ["Rh", "3a", 0, 0, 0], ["Ga", "9d", 0.5, 0, 0.5]]}}, "values": {"formation_energy_eV_per_atom": -0.619, "energy_above_hull_meV_per_atom": 64, "cohesive_energy_eV_per_atom": 3.64, "band_gap_eV": 0.0, "states_at_fermi_level_per_eV_per_atom": 0.4, "unenhanced_sommerfeld_coefficient_mJ_per_K2_per_mol_of_atoms": 0.94, "density_g_per_cm3": 5.74, "volume_Å3_per_atom": 18.9, "magnetic_order": "none", "dimensions_of_bonding": 3, "is_polar": false, "nearest_neighbours_Å": {"Rh–Ga": 2.71, "Ca–Ga": 3.15}, "neighbours": {"Ca": "9 Ga (3 at 3.15 and 6 at 3.20 Å), 3 Rh at 3.19 Å and 4 Ca (3 at 3.32 and 1 at 3.36 Å)", "Rh": "6 Ga at 2.71 Å and 6 Ca at 3.19 Å [icosahedron]", "Ga": "2 Rh at 2.71 Å, 4 Ga at 2.73 Å and 6 Ca (2 at 3.15 and 4 at 3.20 Å) [icosahedron]"}, "lowest_mixture_of_other_formulas": [{"formula": "CaGa2", "space_group": "P6_3/mmc", "share_of_atoms": 0.5, "formation_energy_eV_per_atom": -0.601, "structure_is_from": "the Materials Project"}, {"formula": "CaRhGa", "space_group": "P4/nmm", "share_of_atoms": 0.5, "formation_energy_eV_per_atom": -0.764, "structure_is_from": "Alexandria"}], "energy_above_that_mixture_meV_per_atom": 64}, "notes_on_the_results": {"notes": ["Another structure of this formula, one from Alexandria in space group P6_3/mmc, lies 63 meV per atom below the crystal. That structure has a formation energy of −0.681 eV per atom and 19.0 Å³ per atom, and is listed with 12 atoms in its primitive cell. On its own mesh of k-points, that structure's gap is zero in r²SCAN.", "No lower state came from starting with parallel or opposed spins."]}, "run_times": {"relaxation_and_ground_state": ["The learned potential PET-MAD, first guess at the structure, which DFT may not use (6 atoms): 13 s on 4 vCPUs (AMD EPYC).", "r²SCAN single point, 8 runs: from 5 s (6 atoms, 9×9×9 k-mesh) to 22 s (12 atoms, 200 k-points, spin-polarised, light settings) on 4 vCPUs, summing to 74 s.", "r²SCAN single point, 2 runs (12 atoms, spin-polarised, light settings): 13 s (200 k-points) and 13 s (216 k-points) on 16 vCPUs (AMD EPYC).", "r²SCAN relaxation (6 atoms, 7×7×7 k-mesh, 4 steps): 15 s on 4 vCPUs (AMD EPYC).", "r²SCAN relaxation (6 atoms, 9×9×9 k-mesh, 4 steps): 8 s on 16 vCPUs (AMD EPYC).", "r²SCAN single point with band energies (6 atoms, 432 k-points, bands at 189 k-points): 18 s on 4 vCPUs (AMD EPYC).", "Together these used 17 vCPU-minutes."]}}